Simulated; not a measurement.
{"formula": "Sr3MoO6", "space_group": "P2_1/c", "property": "point defect", "of": {"defect": "Mo on Sr's site", "site_is_one_of": [["Sr", "2a", 0, 0, 0], ["Sr", "4e", 0.2598, 0.0532, 0.7453]]}, "method": {"name": "HSE06 supercell at one k-point, with the atoms held where r²SCAN left them after a search in PBEsol, and corrected for its size", "program": "VASP 6.6.1, with our DFT code for the band gap and the permittivities, and pydefect 0.10.1 for the correction", "known_error": "This sort of defect wasn't checked systematically, but donors' levels deeper than 0.1 eV were 0.3 eV from measured ones on average, and anion vacancies' 0.5 eV."}, "notes": ["Charges from +5 to +2 were calculated, in a supercell of 80 atoms whose images lie 11.6 Å apart. There, at one mean-value k-point, away from Γ, VASP relaxed 16 defect structures with PBEsol, and then, with r²SCAN, the best at each charge that the defect held. A relaxation stops, often at its first step in the second functional, once it is predicted to gain under 4 meV more in the first or 8 meV in the second, and that gain is counted. One that runs out of steps may have up to 50 meV left. The size correction (after Kumagai and Oba) uses a static permittivity of 21 to 29 by axis.", "VASP then ran HSE06 on four of the defect's structures and on the perfect cell, with the atoms held. Those are the states that were stable in r²SCAN or might become so, with any other spin that lay lowest in PBEsol but that neither of the two could hold, and the hybrid hasn't tested any other charge. The valence-band top is the perfect cell's highest level, moved by r²SCAN's step from its k-point to the true top, and the gap of 3.7 eV is HSE06's by our DFT code.", "The remaining notes are on the crystal's structure and ground state.", "The gap in r²SCAN is typically 20 to 30% too narrow, by our tests."], "caution": "Some of these results are doubtful; see the notes after them.", "structure": {"cell": {"a": 5.809, "b": 6.07, "c": 10.154, "beta": 124.84}, "sites": [["Sr", "2a", 0, 0, 0], ["Sr", "4e", 0.2598, 0.0532, 0.7453], ["Mo", "2d", 0.5, 0, 0.5], ["O", "4e", 0.1805, 0.0465, 0.2828], ["O", "4e", 0.2752, 0.6727, 0.0449], ["O", "4e", 0.3989, 0.2369, 0.0646]], "relaxed_in": "r²SCAN", "starting_structure": "a calculated one from the Alexandria database"}, "values": {"stable_charges": null, "transition_levels": null}, "ground_state": {"method": "r²SCAN", "program": "our DFT code", "energy_above_hull_meV_per_atom": 13, "magnetic_order": "none"}, "notes_on_the_results": {"notes": ["Its levels in HSE06 aren't settled, since not every run finished soundly.", "Counting from the valence-band top, the study from r²SCAN's energies, in the same gap, has (+5/+4) at 1.19 eV; (+4/+3) at 2.95 eV; (+3/+2) not settled; (+2/+1) not settled; (+1/0) not settled. That study's energy at a charge of +3 isn't plain r²SCAN's, whose self-interaction tends to spread a carrier. The trapped electron's energy is taken from its orbital, as calculated in the same structure without that carrier. Not all of that study's levels are settled.", "These further numbers aren't settled. By HSE06's own states, at +4 and +3, (+4/+3) lies 0.36 eV below the conduction-band bottom.", "The remaining notes are on the crystal's structure and ground state.", "The crystal lies 13 meV per atom above another structure of this formula, one built by analogy with a form of Sr₃WO₆, in space group P1."]}, "run_times": {"this_property": ["Our DFT code, r²SCAN single point (20 atoms, 36 k-points): 10 s on 4 vCPUs (AMD EPYC).", "Our DFT code, HSE06 single point with band energies (20 atoms, 36 k-points, bands at 5 k-points): 2.2 min on 16 vCPUs (AMD EPYC).", "Our DFT code, r²SCAN single point with band energies (20 atoms, 64 k-points, bands at 4 k-points): 16 s on 4 vCPUs (AMD EPYC).", "Our DFT code, r²SCAN DFPT Γ-point phonons, permittivity and Born charges with their ground state (20 atoms, 60 k-points, further k-points of its own for the field's response): 72 s on 16 vCPUs (AMD EPYC).", "pydefect, finite-size charge corrections, 35 runs: 2 to 6 s each on 4 vCPUs, summing to 1.8 min.", "Its runs, timed or not, include those on the perfect crystal, and the semilocal search for the defect's structures."]}}